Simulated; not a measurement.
{"formula": "NdNiAl", "space_group": "P-62m", "property": "Raman spectrum", "method": {"name": "harmonic modes at Γ, from force constants by perturbation theory in r²SCAN", "program": "Our DFT code, with our own scripts for the modes and their symmetries", "known_error": "In our tests on 8 metals, half of 23 measured Raman lines were met within 2.1%, but three were 13 to 15% off."}, "notes": ["The lines' areas aren't calculated.", "The k-points can move a metal's low modes far: in our tests a denser mesh raised one by half in one metal, and made a large imaginary one real in another.", "Our tests of these vibrations against measurement had no crystal with a partly filled 4f shell in the core.", "The remaining notes are on the crystal's structure and ground state.", "A real form can lie above another if it is made at high pressure or temperature. DFT can also misrank two forms, as r²SCAN puts rutile above anatase, and hcp Co above bcc.", "Nd is calculated as trivalent, with its 4f electrons held in the core, so their moment and levels are left out. Its PAW file is pslibrary's, regenerated with an added f projector that was set by agreement with VASP."], "caution": "Some of these results are doubtful; see the notes after them.", "values": {"lines_allowed_by_symmetry": 10, "strongest_line_cm-1": null, "strongest_line_percent_of_area": null, "strongest_line_efficiency_1e-9_per_cm_per_sr": null, "total_efficiency_1e-9_per_cm_per_sr": null, "lines": [{"frequency_cm-1": 89, "symmetry": "E″", "kinetic_energy_and_motion": "Nd 100%"}, {"frequency_cm-1": 93, "symmetry": "E′", "kinetic_energy_and_motion": "Nd 65%, Ni 26%"}, {"frequency_cm-1": 101, "symmetry": "A1′", "kinetic_energy_and_motion": "Nd 99%"}, {"frequency_cm-1": 113, "symmetry": "E′", "kinetic_energy_and_motion": "Ni 99%"}, {"frequency_cm-1": 122, "symmetry": "E′", "kinetic_energy_and_motion": "Ni 72%, Nd 26%"}, {"frequency_cm-1": 140, "symmetry": "E′", "kinetic_energy_and_motion": "Ni 68%, Nd 30%"}, {"frequency_cm-1": 216, "symmetry": "E′", "kinetic_energy_and_motion": "Al 78%"}, {"frequency_cm-1": 250, "symmetry": "E″", "kinetic_energy_and_motion": "Al 100%"}, {"frequency_cm-1": 265, "symmetry": "E′", "kinetic_energy_and_motion": "Al 98%"}, {"frequency_cm-1": 321, "symmetry": "A1′", "kinetic_energy_and_motion": "Al 99%"}], "optical_modes_by_where_symmetry_allows_them": {"Raman": "2A1′ + 2E″", "infrared": "3A2″", "Raman and infrared": "6E′", "neither Raman nor infrared": "A1″ + 2A2′"}}, "structure": {"cell": {"a": 7.017, "c": 4.065}, "sites": [["Nd", "3f", 0.4202, 0, 0], ["Ni", "1a", 0, 0, 0], ["Ni", "2d", "1/3", "2/3", 0.5], ["Al", "3g", 0.7745, 0, 0.5]], "relaxed_in": "r²SCAN", "starting_structure": "a calculated one from the Materials Project"}, "ground_state": {"method": "r²SCAN", "program": "our DFT code", "energy_above_hull_meV_per_atom": 7, "magnetic_order_without_4f_moments": "none"}, "notes_on_the_results": {"notes": ["In r²SCAN the crystal has no gap, so any laser would be in resonance.", "A separate calculation of its harmonic spectrum, by frozen waves, found no imaginary mode at its own wavevectors.", "The remaining notes are on the crystal's structure and ground state.", "The crystal lies 7 meV per atom above another structure of this formula, one built by analogy with a form of LaNiAl, in space group Pnma."]}, "run_times": {"this_property": ["Our DFT code, r²SCAN DFPT Γ-point phonons with their ground state (9 atoms, 588 k-points): 15 min on 16 vCPUs (Intel Xeon)."]}}